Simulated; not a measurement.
{"formula": "Sr3YIr8", "space_group": "R3m", "property": "Bader charges", "method": {"name": "r²SCAN, with Bader's analysis of the density", "program": "our DFT code", "known_error": "In our tests on over 100 crystals, our DFT code's and VASP's mean charges of an element differed by 0.01 e in the median, and by about 0.3 e at most, in perchlorates, where our DFT code's match a calculation with all the electrons."}, "notes": ["A Bader charge is not an oxidation state: in a salt it's usually smaller, and in an alloy it also counts how the atoms share the space.", "Our own script averages the atoms' charges, and gives any maximum of the density on a bond between two like atoms of a non-metal or metalloid to those atoms.", "Electrons between the atoms, as in an electride, count as an atom's unless the density has a maximum there.", "The values leave out spin–orbit coupling."], "caution": "The crystal's structure or ground state is in some doubt; see the notes after the results.", "structure": {"cell": {"a": 5.42, "c": 26.486}, "sites": [["Sr", "3a", 0, 0, 0], ["Sr", "3a", 0, 0, 0.124], ["Sr", "3a", 0, 0, 0.4969], ["Y", "3a", 0, 0, 0.6232], ["Ir", "3a", 0, 0, 0.3106], ["Ir", "3a", 0, 0, 0.8106], ["Ir", "9b", 0.1646, 0.8354, 0.8963], ["Ir", "9b", 0.1686, 0.8314, 0.392]], "relaxed_in": "r²SCAN", "starting_structure": "a calculated one from the Alexandria database"}, "values": {"mean_charges_e": {"Sr": 1.32, "Y": 1.8, "Ir": -0.72}, "mean_basin_volumes_Å3": {"Sr": 15.6, "Y": 14.3, "Ir": 20.4}}, "ground_state": {"method": "r²SCAN", "program": "our DFT code", "energy_above_hull_meV_per_atom": 41, "magnetic_order": "ferromagnetic", "kind_of_order_is_decided_in_this_method": false}, "notes_on_the_results": {"notes": ["The remaining notes are on the crystal's structure and ground state.", "The magnetic order is undecided, since the lowest states are too close to rank with confidence. DFT often gives a metal weak moments that the real one lacks, so this one's may not be real.", "The moments vanish in a run with spin–orbit coupling, so the magnetic order that is given may exist only without it."]}, "run_times": {"this_property": ["Our DFT code, r²SCAN single point with Bader charges (12 atoms, 500 k-points, spin-polarised): 62 s on 16 vCPUs (AMD EPYC)."]}}